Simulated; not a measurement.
{"formula": "Cu3Al", "space_group": "Immm", "property": "orbital make-up of the electronic states", "method": {"name": "r²SCAN, with Löwdin's projections of the states", "program": "our DFT code", "known_error": "In our tests on 61 crystals, our DFT code and VASP agreed within 0.05 eV on a centre and 1 point on a share nine times in ten, but another choice of orbitals often changes a share by 10 to 60% of itself, and typically moves a centre by 0.1 eV, or by 0.3 for an early metal's d and 0.7 for a metal's p."}, "notes": ["Our DFT code projects the states on free atoms' orbitals, made orthogonal by Löwdin's method, and our own script averages over energy, so counts and shares are approximate.", "A shell's centre is the mean energy of the middle 80% of its filled states, over all its element's atoms, and its marks are the means around their 10% and 90% points. Its count includes its share of the bonds, so a formally empty shell has one too.", "Energies are from the Fermi level, and states are counted down to −12 eV, or −17 for Al 3p. A shell may have gaps between its marks, so its centre is a mean and needn't be a level. Weight in a distant band can pull a mark far out, and the centre too.", "Densities of states are of both spins, and are converged to about 5%, except beside narrow peaks and in dips. Those at the Fermi level are averaged over about 0.1 eV, so beside a steep edge they take in its tail."], "caution": "Some of these results are doubtful; see the notes after them.", "values": {"filled_shells": {"Cu 3d": {"electrons_per_atom": 9.7, "centre_eV": -3.49, "lower_mark_eV": -4.9, "upper_mark_eV": -2.3}, "Al 3p": {"electrons_per_atom": 2.8, "centre_eV": -4.08, "lower_mark_eV": -7.6, "upper_mark_eV": -0.6}}, "states_at_the_fermi_level_per_eV_per_atom": 0.3, "mean_states_per_eV_per_atom_in_ranges_from_the_fermi_level": {"−1.5 to 0 eV": 0.33, "−0.3 to 0 eV": 0.31, "0 to 0.3 eV": 0.26, "0 to 1.5 eV": 0.21}, "shares_at_the_fermi_level_percent": {"Al 3p": 36, "Cu 3d": 22, "the rest": 42}, "states_at_the_fermi_level_per_eV_per_atom_of_its_element": {"Cu 3d": 0.089, "Al 3p": 0.43}}, "structure": {"cell": {"a": 3.586, "b": 3.634, "c": 7.397}, "sites": [["Cu", "2a", 0, 0, 0], ["Cu", "4j", 0.5, 0, 0.2498], ["Al", "2c", 0.5, 0.5, 0]], "relaxed_in": "r²SCAN", "starting_structure": "a calculated one from the Alexandria database"}, "ground_state": {"method": "r²SCAN", "program": "our DFT code", "energy_above_hull_meV_per_atom": 2, "magnetic_order": "none"}, "notes_on_the_results": {"notes": ["Within 1.5 eV of the Fermi level the density of states, per eV and atom and averaged over about 0.1 eV, is highest (0.37) at −1.05 eV. Within 1.5 eV of the Fermi level it is lowest (0.18) at +0.75 eV.", "The rest of the states lies in shells that aren't named, such as most elements' outer s, or in no orbital, as between the atoms. At the Fermi level it is so large that the named shells are a poor description. Most metals' empty p shells aren't projected on, so their neighbours' counts and shares take in part of that weight.", "The remaining notes are on the crystal's structure and ground state.", "The crystal's structure is within 0.1 Å of space group I4/mmm.", "The crystal's relaxation began in space group Imm2 with 4 atoms in the primitive cell, and ended within 0.03 Å of the higher symmetry of space group Immm."]}, "run_times": {"this_property": ["Our DFT code, r²SCAN single point with density of states (4 atoms, 11×11×11 k-mesh, 20×20×20 k-mesh for the density of states): 15 s on 16 vCPUs (AMD EPYC)."]}}